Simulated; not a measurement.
{"formula": "LiInMo3O8", "space_group": "P3m1", "property": "point defect", "of": {"defect": "V on Li's site"}, "method": {"name": "HSE06 supercell at one k-point, with the atoms held where r²SCAN left them after a search in PBEsol, and corrected for its size", "program": "VASP 6.6.1, with our DFT code for the band gap and the permittivities, and pydefect 0.10.1 for the correction", "known_error": "Twelve levels of V to Ni in five semiconductors, none an oxide or halide, lay 0.2 eV too near the valence band on average and up to 0.75."}, "notes": ["Charges from +4 to 0 were calculated, in a supercell of 78 atoms whose images lie 9.9 Å apart. There, at one mean-value k-point, away from Γ, VASP relaxed 32 defect structures with PBEsol, and then, with r²SCAN, the best at each charge that the defect held. A relaxation stops, often at its first step in the second functional, once it is predicted to gain under 4 meV more in the first or 8 meV in the second, and that gain is counted. One that runs out of steps may have up to 50 meV left. The size correction (after Kumagai and Oba) uses a static permittivity of 8.5 to 16.1 by axis.", "Only the nearest neighbours are listed, so longer bonds may be left out.", "The remaining notes are on the crystal's structure and ground state.", "The gap in r²SCAN is typically 20 to 30% too narrow, by our tests."], "caution": "Some of these results are doubtful; see the notes after them.", "structure": {"cell": {"a": 5.737, "c": 5.02}, "sites": [["Li", "1a", 0, 0, 0], ["In", "1b", "1/3", "2/3", 0.0331], ["Mo", "3d", 0.813, 0.187, 0.555], ["O", "1a", 0, 0, 0.3604], ["O", "1c", "2/3", "1/3", 0.8352], ["O", "3d", 0.1587, 0.8413, 0.7795], ["O", "3d", 0.5007, 0.4993, 0.3174]], "relaxed_in": "r²SCAN", "starting_structure": "a calculated one from the Materials Project"}, "values": {"host_band_gap_eV": 2.68, "stable_charges": [3, 2, 1, 0], "further_charges_may_be_stable": true, "transition_levels": [{"charges": "+3/+2", "above_valence_band_eV": 0.11, "below_conduction_band_eV": 2.57}, {"charges": "+2/+1", "above_valence_band_eV": 1.34, "below_conduction_band_eV": 1.34}, {"charges": "+1/0", "above_valence_band_eV": null, "below_conduction_band_eV": null}]}, "ground_state": {"method": "r²SCAN", "program": "our DFT code", "energy_above_hull_meV_per_atom": 0, "magnetic_order": "none"}, "notes_on_the_results": {"notes": ["VASP then ran HSE06 on six of the defect's structures and on the perfect cell, with the atoms held. Those are the states that were stable in r²SCAN or might become so, with any other spin that lay lowest in PBEsol but that neither of the two could hold, and the hybrid hasn't tested any other charge. The valence-band top is the perfect cell's highest level, moved by r²SCAN's step from its k-point to the true top, and the gap of 2.7 eV is HSE06's by our DFT code.", "A carrier that is widely spread in r²SCAN isn't shown to be localised in the hybrid. In so small a cell its exchange with itself and the size correction then make its level too deep, so that isn't settled.", "As the Fermi level rises through the gap, the defect's charge goes from +3 to +2, then +1, then 0. (+3/+2) lies 0.11 eV above the valence-band top and 2.57 eV below the conduction-band bottom. (+2/+1) lies 1.34 eV above the valence-band top and 1.34 eV below the conduction-band bottom. (+1/0) isn't settled, and came out 2.59 eV above the valence-band top and 0.09 eV below the conduction-band bottom. No negative state was found to be stable in the gap.", "Counting from the valence-band top, the study from r²SCAN's energies, in the same gap, has (+3/+2) at 0.30 eV; (+2/+1) at 1.22 eV; (+1/0) not settled.", "At a charge of +3, with one unpaired electron and 88% of the atoms' spin on one V, it has 4 O at 1.76 to 1.85 Å, where Li had 4 O at 1.81 to 1.93 Å. At a charge of +2, with two unpaired electrons and 94% of the atoms' spin on one V, it has 6 O at 1.98 to 2.10 Å, where Li had 4 O at 1.81 to 1.93 Å (of which 1 O is now 3.40 Å away), and lies 1.5 Å off the site. At a charge of +1, with three unpaired electrons and 81% of the atoms' spin on one V, it has 6 O at 2.03 to 2.10 Å, where Li had 4 O at 1.81 to 1.93 Å (of which 1 O is now 3.42 Å away), and lies 1.5 Å off the site. At a charge of 0, with two unpaired electrons and 72% of the atoms' spin on one V and one Mo, it has 4 O at 1.91 to 1.94 Å, where Li had 4 O at 1.81 to 1.93 Å.", "At a charge of 0, HSE06 leaves a force of 1.0 eV/Å, net of any in the perfect cell, on an atom, so that state might gain up to some tenths of an eV by relaxing.", "Where V has a partly filled d or f shell, its levels are less sure, since its structures and spins come from semilocal functionals, and a hybrid too can misplace such a shell. No run was made at a negative charge, since the search stops where PBEsol shows no level of the defect's own for more electrons, so such a state isn't ruled out. That near the valence-band top, and at so high a charge, (+3/+2) may not lie in the gap at all, given the error of the correction for the cell's size.", "In the study in r²SCAN, the last hole at a charge of +3 is bound hardly more deeply, if at all, than one that traps itself in the perfect crystal, which gains 0.43 eV with its self-interaction avoided. So it may belong or pass to the host, and that charge may not be stable. In such a compound of Mo, HSE06's gap may be too wide as well as too narrow, and the levels' depths err with it."]}, "run_times": {"this_property": ["Our DFT code, r²SCAN single point (13 atoms, 80 k-points): 7 s on 4 vCPUs (Intel Xeon).", "Our DFT code, HSE06 single point with band energies (13 atoms, 80 k-points, bands at 2 k-points): 38 s on 16 vCPUs (Intel Xeon).", "Our DFT code, r²SCAN single point with band energies (13 atoms, 150 k-points, bands at 4 k-points): 11 s on 4 vCPUs (Intel Xeon).", "Our DFT code, r²SCAN DFPT Γ-point phonons, permittivity and Born charges with their ground state (13 atoms, 150 k-points, further k-points of its own for the field's response): 49 s on 16 vCPUs (Intel Xeon).", "pydefect, finite-size charge corrections, 33 runs: 2 to 3 s each on 4 vCPUs, summing to 77 s.", "Its runs, timed or not, include those on the perfect crystal, and the semilocal search for the defect's structures."]}}